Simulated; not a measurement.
{"formula": "La7Nb3W4O30", "space_group": "P-1", "property": "orbital make-up of the electronic states", "method": {"name": "r²SCAN, with Löwdin's projections of the states", "program": "our DFT code", "known_error": "In our tests on 61 crystals, our DFT code and VASP agreed within 0.05 eV on a centre and 1 point on a share nine times in ten, but another choice of orbitals often changes a share by 10 to 60% of itself, and typically moves a centre by 0.1 eV, or by 0.3 for an early metal's d and 0.7 for a metal's p."}, "notes": ["Our DFT code projects the states on free atoms' orbitals, made orthogonal by Löwdin's method, and our own script averages over energy, so counts and shares are approximate.", "A shell's centre is the mean energy of the middle 80% of its filled states, over all its element's atoms, and its marks are the means around their 10% and 90% points. Its count includes its share of the bonds, so a formally empty shell has one too.", "What a shell has below the lowest energy that is counted, as in the 2s bands of N, O and F, is left out, so its count can be short.", "Energies are from the valence-band top, and states are counted down to −12 eV. A shell may have gaps between its marks, so its centre is a mean and needn't be a level. Weight in a distant band can pull a mark far out, and the centre too.", "The shares of the highest filled and the lowest empty state are means over any states that are degenerate with them. Those within 0.3 eV can differ, since a flatter band nearby can outweigh that state.", "The rest of the states lies in shells that aren't named, such as most elements' outer s, or in no orbital, as between the atoms. Most metals' empty p shells aren't projected on, so their neighbours' counts and shares take in part of that weight.", "The d shell of La is wide enough to take in part of the neighbours' states, so its weight in the filled states can be too high.", "The f shell of La is empty in the free atom, so its count is mixed in from other states, and its weight in the filled states depends much on the projection.", "r²SCAN puts the empty f levels of La too low, so their share of the lowest empty states can be too high.", "These states are calculated without spin–orbit coupling, which would split W 5d.", "The remaining notes are on the crystal's structure and ground state.", "In a wide-gap oxide of Ti, V, Nb, Ta, Mo or W, the gap in r²SCAN is typically 0 to 15% below the measured edge of absorption, by our tests."], "structure": {"cell": {"a": 6.874, "b": 10.116, "c": 10.171, "alpha": 115.14, "beta": 103.41, "gamma": 102.55}, "sites": [["La", "1a", 0, 0, 0], ["La", "2i", 0.1194, 0.7579, 0.5726], ["La", "2i", 0.3576, 0.8048, 0.2343], ["La", "2i", 0.4497, 0.575, 0.8089], ["Nb", "1d", 0.5, 0, 0], ["Nb", "2i", 0.0243, 0.3884, 0.1735], ["W", "2i", 0.1475, 0.1708, 0.7878], ["W", "2i", 0.3578, 0.211, 0.3798], ["O", "2i", 0.0135, 0.2228, 0.9389], ["O", "2i", 0.0387, 0.5138, 0.6501], ["O", "2i", 0.0506, 0.802, 0.3397], ["O", "2i", 0.0693, 0.0567, 0.2825], ["O", "2i", 0.2153, 0.2765, 0.2245], ["O", "2i", 0.22, 0.6142, 0.958], ["O", "2i", 0.2231, 0.8257, 0.857], ["O", "2i", 0.2566, 0.0444, 0.6597], ["O", "2i", 0.265, 0.5454, 0.2101], ["O", "2i", 0.2889, 0.3352, 0.5363], ["O", "2i", 0.356, 0.1404, 0.9625], ["O", "2i", 0.3696, 0.3472, 0.8633], ["O", "2i", 0.3885, 0.0354, 0.1733], ["O", "2i", 0.4012, 0.657, 0.6087], ["O", "2i", 0.4958, 0.8706, 0.5239]], "relaxed_in": "r²SCAN", "starting_structure": "a calculated one from the Materials Project"}, "values": {"filled_shells": {"La 5d": {"electrons_per_atom": 1.0, "centre_eV": -2.68, "lower_mark_eV": -4.6, "upper_mark_eV": -0.8}, "La 4f": {"electrons_per_atom": 0.2, "centre_eV": -1.61, "lower_mark_eV": -3.7, "upper_mark_eV": -0.4}, "Nb 4d": {"electrons_per_atom": 2.5, "centre_eV": -3.08, "lower_mark_eV": -4.6, "upper_mark_eV": -1.6}, "W 5d": {"electrons_per_atom": 3.0, "centre_eV": -4.17, "lower_mark_eV": -5.1, "upper_mark_eV": -2.6}, "O 2p": {"electrons_per_atom": 4.8, "centre_eV": -2.05, "lower_mark_eV": -4.4, "upper_mark_eV": -0.4}}, "shares_within_0.3_eV_of_the_valence_band_top_percent": {"O 2p": 94, "La 5d": 2, "La 4f": 1, "Nb 4d": 1, "the rest": 2}, "shares_within_0.3_eV_of_the_conduction_band_bottom_percent": {"W 5d": 48, "O 2p": 24, "Nb 4d": 14, "La 5d": 6, "La 4f": 4, "the rest": 3}, "shares_of_the_highest_filled_state_percent": {"O 2p": 95, "La 4f": 1, "La 5d": 1, "the rest": 2}, "shares_of_the_lowest_empty_state_percent": {"W 5d": 46, "O 2p": 23, "Nb 4d": 18, "La 5d": 7, "La 4f": 4, "the rest": 3}}, "ground_state": {"method": "r²SCAN", "program": "our DFT code", "energy_above_hull_meV_per_atom": 2, "magnetic_order": "none"}, "run_times": {"this_property": ["Our DFT code, r²SCAN single point with density of states (44 atoms, 36 k-points, 441-point k-mesh for the density of states): 5.4 min on 16 vCPUs (AMD EPYC)."]}}